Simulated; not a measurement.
{"formula": "SbNS", "space_group": "P2_1/c", "property": "refractive index and optical absorption", "method": {"name": "r²SCAN+rVV10 by independent particles, moved to HSE06's gap, without excitons, local fields, phonons or spin–orbit coupling", "program": "dft", "known_error": "In our tests on 54 crystals with direct gaps over 1.2 eV, it missed the refractive index measured below the gap by 3% on average, while Abbe numbers were about a quarter too high, and absorption near the edge was often only half the measured."}, "notes": ["Local fields would lower the index and the absorption most for light polarised perpendicular to its layers. In our tests on four layered semiconductors, that index less the one within the layers was 0.2 to 0.6 too high, so a large birefringence may be half the real one, and a small one many times too small or of the wrong sign. If p, d or f levels of Sb form a band edge, spin–orbit coupling mixes them, which can brighten a weak or forbidden transition, though not one that parity forbids, and can shrink the spread between polarisations.", "The onsets share the error of HSE06's gap. In our tests on 150 semiconductors to which it gave 1 to 4 eV, HSE06 missed the measured gap by 0.3 eV on average, and was up to about 1 eV too narrow in ionic ones.", "Coordinates of k are in the reciprocal axes of the conventional cell.", "The remaining notes are on the crystal's structure and ground state.", "The gap in r²SCAN+rVV10 is typically 20 to 30% too narrow, by our tests."], "structure": {"cell": {"a": 8.523, "b": 5.009, "c": 8.61, "beta": 97.03}, "sites": [["Sb", "4e", 0.0964, 0.1656, 0.4107], ["N", "4e", 0.4971, 0.1062, 0.0142], ["S", "4e", 0.1563, 0.6841, 0.7217]], "relaxed_in": "r²SCAN+rVV10", "starting_structure": "a calculated one from the Alexandria database"}, "values": {"refractive_index_at_long_wavelengths": 2.33, "electronic_permittivity": 5.42, "refractive_index_at_589_nm": 2.6, "refractive_index_at_589_nm_by_polarisation": {"nearly perpendicular to the bc plane": 2.19, "along b": 2.77, "at 9° from c": 2.79}, "birefringence_at_long_wavelengths": 0.361, "birefringence_at_589_nm": 0.597, "abbe_number": null, "onset_of_direct_absorption_at_1_per_μm_eV": 2.35, "onset_above_band_gap_eV": 0.41, "onset_of_direct_absorption_at_10_per_μm_eV": 2.87, "direct_absorption_at_589_nm_per_μm": 0, "efficiency_of_an_ideal_solar_cell_0.5_μm_thick_by_direct_absorption_percent": 11.2}, "ground_state": {"method": "r²SCAN+rVV10", "program": "dft", "energy_above_hull_meV_per_atom": 90, "magnetic_order": "none"}, "notes_on_the_results": {"notes": ["Every transition is moved up by 0.47 eV, which makes the least direct gap 2.34 eV, as in HSE06. The band gap in HSE06 is 1.94 eV, and without phonons nothing is absorbed between the two.", "The transition across r²SCAN+rVV10's least direct gap, at the zone-boundary point k = (0.5, 0, 0), is weak: its Kane energy 2|p|²/m is 0.33 eV, as a mean over polarisations. The first transition at that point whose mean Kane energy is 1 eV or more lies 1.02 eV higher.", "Some polarisation reaches 1 per μm at 2.34 eV, and at 3.02 eV all of them do, a spread of 0.68 eV. The first polarisation lies along b and the last nearly perpendicular to the bc plane, 90° apart.", "Up to 9 eV, the mean ε₂, smoothed by 0.1 eV, has peaks of 6.0 at 3.5 eV, 6.6 at 4.3 eV, 7.4 at 4.8 eV and 6.0 at 5.6 eV.", "The mean index rises by 0.3072 from 656 to 486 nm, for an Abbe number of 5.2, which doesn't count, since the crystal absorbs at or near those wavelengths.", "Sunlight (AM1.5G) offers 16.0 mA/cm² above the band gap of 1.94 eV, of which a film 500 nm thick on a mirror, with no reflection at its front, absorbs 7.5 by direct transitions. With only the radiative loss of a perfect absorber with that gap, a film's efficiency would be 11.2%. With so indirect a gap a real film also absorbs with a phonon's help, as silicon does, and could be far more efficient.", "Spin–orbit coupling, which is left out, narrows the band gap by 0.12 eV, but hardly changes the least direct one."]}, "run_times": {"this_property": ["HSE06 single point with band energies (12 atoms, 48 k-points, bands at 4 k-points): 29 s on 16 vCPUs (AMD EPYC).", "r²SCAN+rVV10 single point with independent-particle optics (12 atoms, 54 k-points, 116 bands, k·p interpolation between the k-points): 77 s on 4 vCPUs (AMD EPYC).", "r²SCAN+rVV10 single point with independent-particle optics (12 atoms, 54 k-points, 1 k-point for the optics, 24 empty bands): 42 s on 4 vCPUs (AMD EPYC).", "Together these used 16 vCPU-minutes."]}}